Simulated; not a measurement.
{"formula": "IrSb3", "space_group": "Im-3", "property": "relaxed structure and ground state", "method": {"name": "optB88-vdW", "program": "VASP 6.6.1", "in_general": "The crystal is relaxed with density functional theory in VASP, a plane-wave PAW code, using optB88-vdW, a nonlocal van der Waals functional, with spin. DFT starts from a learned potential's guess (PET-MAD or PET-OMat) where that lies near the starting structure, and from the starting structure too where the guess goes far. A few collinear magnetic orders are tried wherever a moment survives, and the relaxation keeps the starting symmetry unless such an order lowers it. All this is at 0 K, for perfectly ordered crystals, without zero-point energy, spin–orbit coupling or a Hubbard U. VASP gives the energies, forces and stresses, and our own optimiser moves the atoms and the cell, with the stress corrected for the finite cutoff."}, "structure": {"cell": {"a": 9.412}, "sites": [["Ir", "8c", 0.25, 0.25, 0.25], ["Sb", "24g", 0, 0.1535, 0.3397]], "relaxed_in": "optB88-vdW", "starting_structure": "a measured one from the Crystallography Open Database", "before_relaxation": {"space_group": "Im-3", "cell": {"a": 9.249}, "sites": [["Ir", "8c", 0.25, 0.25, 0.25], ["Sb", "24g", 0, 0.157, 0.343]]}}, "values": {"volume_Å3_per_atom": 26.06, "density_g_per_cm3": 8.88, "formation_energy_eV_per_atom": -0.289, "band_gap_eV": 0.0, "magnetic_order": "none"}, "measured": ["Measured at an unlisted temperature: a = 9.249 Å (Kjekshus and Pedersen, Acta Crystallographica 14, 1065, 1961; COD 2310426). The relaxed volume is 5.4% larger. In the measured cell, the relaxed fractional coordinates put every atom within 0.05 Å of its measured place."], "notes_on_the_results": {"notes": ["Relaxed IrSb₃: space group Im-3, 16 atoms in the primitive cell, 26.06 Å³ per atom, 8.88 g/cm³", "Neighbours: Ir has 6 Sb at 2.66 Å [octahedron, angles 85 to 95°]. Sb has 2 Ir at 2.66 Å and 2 Sb at 2.89 and 3.02 Å.", "Formation energy: −0.289 eV per atom, from fcc Ir (space group Fm-3m) and rhombohedral Sb (space group R-3m).", "Magnetism: no moments survive from a start with parallel spins.", "Band gap (optB88-vdW): none, or under 0.05 eV, as the valence and conduction bands touch or nearly do. They are at most 0.01 eV apart, and the search goes no further. The density of states at the Fermi level, averaged over about 0.1 eV, is under 0.02 per eV per atom."]}, "run_times": {"this_calculation": ["VASP, optB88-vdW single point, 2 runs (16 atoms): 72 s (3×3×3 k-mesh, spin-polarised, light settings) and 2.3 min (5×5×5 k-mesh) on 32 vCPUs.", "The learned potential PET-OMat, finite-difference Hessian to precondition DFT's relaxation (16 atoms): 11 s on 4 vCPUs (AMD EPYC).", "VASP, optB88-vdW relaxation (16 atoms, 4×4×4 k-mesh, 3 steps): 4.3 min on 32 vCPUs (AMD EPYC).", "VASP, optB88-vdW single point with band energies (16 atoms, 5×5×5 k-mesh, bands at 85 k-points): 11 min on 32 vCPUs (AMD EPYC).", "Together these used 10 vCPU-hours."]}}